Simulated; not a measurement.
{"formula": "Sr2MgAl7", "space_group": "P-4m2", "property": "relaxed structure and formation energy", "method": {"name": "r²SCAN", "program": "dft", "known_error": "On alloys and other crystals with few anions or none in our tests, it missed measured formation enthalpies by 0.05 eV per atom and volumes by 1.5% on average. Its competing phases and elements may have used any of our builds. Put on one zero, their energies agreed within 0.13 meV per atom in nine of ten, but about one magnetic run in fifty ended in another state."}, "notes": ["A learned potential took the relaxation's first steps, and DFT finished it. No distortion of lower symmetry was looked for, except any that an order of spins or orbitals brings, so the crystal may be unstable against one.", "The hull is built from a list of measured and predicted phases of these elements, in the same method. Most of those were relaxed by a learned potential and then loosely by DFT, which in a few left the potential's cell as it was.", "The states at the Fermi level are averaged over about 0.1 eV.", "A label such as Al1 counts that element's sites, in the structure's order.", "The formation energy is relative to fcc Sr (ferromagnetic in r²SCAN, unlike the real metal; the moments lower that metal by about 8 meV per Sr atom), hcp Mg and fcc Al.", "Our list of phases has no other structure of this formula, so none was compared."], "values": {"formation_energy_eV_per_atom": -0.248, "energy_above_hull_meV_per_atom": 0, "cohesive_energy_eV_per_atom": 3.29, "band_gap_eV": 0.0, "states_at_fermi_level_per_eV_per_atom": 0.22, "unenhanced_sommerfeld_coefficient_mJ_per_K2_per_mol_of_atoms": 0.52, "density_g_per_cm3": 2.82, "volume_Å3_per_atom": 22.85, "magnetic_order": "none", "dimensions_of_bonding": 3, "is_polar": false, "nearest_neighbours_Å": {"Al–Al": 2.61, "Mg–Al": 2.75, "Sr–Al": 3.4}, "neighbours": {"Sr": "14 Al at 3.40 to 3.71 Å and 2 Mg at 3.71 Å", "Mg": "8 Al (4 at 2.75 and 4 at 3.15 Å) and 4 Sr at 3.71 Å [distorted cuboctahedron]", "Al1": "4 Al at 2.75 Å, 4 Mg at 3.15 Å and 4 Sr at 3.71 Å [distorted cuboctahedron]", "Al2 and Al3": "8 Al (4 at 2.70 and 4 at 3.15 Å) and 4 Sr at 3.57 Å [distorted cuboctahedron]", "Al4": "5 Al (1 at 2.61 and 4 at 2.70 Å) and 4 Sr at 3.40 Å", "Al5": "3 Al (1 at 2.61 and 2 at 2.75 Å), 2 Mg at 2.75 Å and 4 Sr at 3.43 Å"}, "lowest_mixture_of_other_formulas": [{"formula": "SrAl4", "space_group": "I4/mmm", "share_of_atoms": 0.5, "formation_energy_eV_per_atom": -0.26, "structure_is_from": "the Materials Project"}, {"formula": "SrMgAl3", "space_group": "I-4m2", "share_of_atoms": 0.5, "formation_energy_eV_per_atom": -0.228, "structure_is_by_analogy": true}], "energy_above_that_mixture_meV_per_atom": -3}, "structure": {"cell": {"a": 4.458, "c": 11.495}, "sites": [["Sr", "2g", 0, 0.5, 0.2579], ["Mg", "1a", 0, 0, 0], ["Al", "1b", 0.5, 0.5, 0], ["Al", "1c", 0.5, 0.5, 0.5], ["Al", "1d", 0, 0, 0.5], ["Al", "2g", 0, 0.5, 0.6318], ["Al", "2g", 0, 0.5, 0.8592]], "relaxed_in": "r²SCAN", "before_relaxation": {"source": "a calculated one from the Open Quantum Materials Database", "space_group": "P-4m2", "cell": {"a": 4.461, "c": 11.518}, "sites": [["Sr", "2g", 0, 0.5, 0.2571], ["Mg", "1a", 0, 0, 0], ["Al", "1b", 0.5, 0.5, 0], ["Al", "1c", 0.5, 0.5, 0.5], ["Al", "1d", 0, 0, 0.5], ["Al", "2g", 0, 0.5, 0.6321], ["Al", "2g", 0, 0.5, 0.8592]]}}, "notes_on_the_results": {"notes": ["The relaxed crystal is itself among the listed phases, one from OQMD.", "No moments survive from a start with parallel spins."]}, "run_times": {"relaxation_and_ground_state": ["The learned potential PET-MAD, first guess at the structure, which DFT may not use (10 atoms): 15 s on 4 vCPUs (AMD EPYC).", "r²SCAN single point, 4 runs (10 atoms): from 7 s (128 k-points, light settings) to 14 s (384 k-points) on 4 vCPUs (AMD EPYC), summing to 44 s.", "r²SCAN relaxation (10 atoms, 196 k-points, 6 steps): 8 s on 16 vCPUs (AMD EPYC).", "r²SCAN single point with band energies (10 atoms, 196 k-points, bands at 121 k-points): 8 s on 16 vCPUs (AMD EPYC).", "Together these used 8.2 vCPU-minutes."]}}